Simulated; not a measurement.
{"formula": "Cs2RbZnF6", "space_group": "Fm-3m", "property": "band gap", "method": {"name": "HSE06, without phonons or spin–orbit coupling", "program": "The DFT code, with its own PAW data", "known_error": "We have no test on such magnets, and in our tests on 44 magnetic insulators of 3d metals HSE06 missed the measured gap by 0.7 eV on average."}, "notes": ["The remaining notes are on the crystal's structure and ground state.", "Without a U, r²SCAN can turn an insulating oxide or halide with moments into a metal.", "r²SCAN can give a metal moments that are too large, or that the real one lacks, and can choose the wrong order."], "caution": "The crystal's structure or ground state is in some doubt; see the notes after the results.", "structure": {"cell": {"a": 9.166}, "sites": [["Cs", "8c", 0.25, 0.25, 0.25], ["Rb", "4a", 0, 0, 0], ["Zn", "4b", 0.5, 0.5, 0.5], ["F", "24e", 0.2879, 0, 0]], "relaxed_in": "r²SCAN", "starting_structure": "a calculated one from the Alexandria database"}, "values": {"band_gap_eV": 0.83, "gap_type": null, "least_direct_gap_eV": null, "sizes_of_the_largest_moments_within_atomic_spheres_μB": {"Zn": 0.3, "F": 0.12}}, "ground_state": {"method": "r²SCAN", "program": "dft", "energy_above_hull_meV_per_atom": 0, "band_gap_eV": 0.0, "magnetic_order": "ferromagnetic", "kind_of_order_is_decided_in_this_method": false}, "notes_on_the_results": {"notes": ["By itself the majority spin has a gap of 8.58 eV, and the minority spin one of 0.83.", "The band edges were sought over the whole zone, but the least direct gap wasn't.", "HSE06's state is the lowest that the DFT code found in a search among other orbitals, spin states and valences, in the ground state's cell and magnetic order.", "It lies 22 meV per atom below the state that HSE06 reaches without a search, which has no gap.", "Its orbitals appear to be complex ones, which carry currents even without spin–orbit coupling, since the DFT code gave up the symmetry between k and −k for them.", "Exact exchange can favour those in a structure that is held symmetric, whereas a distortion might favour real orbitals, with another gap.", "The search can miss a lower state, and doesn't try orders of the charges or orbitals that need a larger cell.", "The gap is from a k-mesh of 125 points, and changes by under 1% on one of 343.", "The structure was relaxed as a metal's, since r²SCAN leaves it no gap.", "The remaining notes are on the crystal's structure and ground state.", "The magnetic order is undecided, since the lowest states are too close to rank with confidence.", "The Zn ions lie on a symmetry axis and, by a rough count from the net moment, may have their d level partly filled. Uniform strains that split it led to no clearly lower state, but no run started from a Jahn–Teller distortion that alternates from ion to ion. So r²SCAN could have missed a gap that needs such a distortion, or an order of the orbitals or charges."]}, "run_times": {"this_property": ["HSE06 single point (10 atoms, 5×5×5 k-mesh, spin-polarised): 41 s on 16 vCPUs (Intel Xeon).", "HSE06 search for a lower state of the electrons (10 atoms, 5×5×5 k-mesh, spin-polarised): 19 min on 16 vCPUs (Intel Xeon).", "HSE06 single point with a search for the band edges (10 atoms, 5×5×5 k-mesh, spin-polarised): 10 min on 16 vCPUs (Intel Xeon).", "HSE06 single point with a search for the band edges, on a denser k-mesh (10 atoms, 7×7×7 k-mesh, spin-polarised): 12 min on 16 vCPUs (Intel Xeon).", "Together these used 11 vCPU-hours."]}}